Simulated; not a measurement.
{"formula": "C5H7ClN2NiO4", "space_group": "Pna2_1", "property": "orbital make-up of the electronic states", "method": {"name": "r²SCAN+rVV10, with Löwdin's projections of the states", "program": "our DFT code", "known_error": "In our tests on 61 crystals, our DFT code and VASP agreed within 0.05 eV on a centre and 1 point on a share nine times in ten, but another choice of orbitals often changes a share by 10 to 60% of itself, and typically moves a centre by 0.1 eV, or by 0.3 for an early metal's d and 0.7 for a metal's p."}, "notes": ["Our DFT code projects the states on free atoms' orbitals, made orthogonal by Löwdin's method, and our own script averages over energy, so counts and shares are approximate.", "A shell's centre is the mean energy of the middle 80% of its filled states, over all its element's atoms, and its marks are the means around their 10% and 90% points. Its count includes its share of the bonds, so a formally empty shell has one too.", "What a shell has below the lowest energy that is counted, as in the 2s bands of N, O and F, is left out, so its count can be short.", "Energies are from the valence-band top, and states are counted down to −12 eV. A shell may have gaps between its marks, so its centre is a mean and needn't be a level. Weight in a distant band can pull a mark far out, and the centre too.", "The shares of the highest filled and the lowest empty state are means over any states that are degenerate with them. Those within 0.3 eV can differ, since a flatter band nearby can outweigh that state.", "The rest of the states lies in shells that aren't named, such as most elements' outer s, or in no orbital, as between the atoms. Most metals' empty p shells aren't projected on, so their neighbours' counts and shares take in part of that weight.", "The remaining notes are on the crystal's structure and ground state.", "Without a U, the gap in r²SCAN+rVV10 of a compound with moments on an open d shell can be several times too narrow.", "r²SCAN+rVV10 can choose the wrong magnetic order, or give one to a crystal that really has none."], "caution": "The crystal's structure or ground state is in some doubt; see the notes after the results.", "values": {"filled_shells": {"Ni 3d": {"electrons_per_atom": 8.2, "centre_eV": -1.67, "lower_mark_eV": -4.5, "upper_mark_eV": -0.5}, "C 2p": {"electrons_per_atom": 2.2, "centre_eV": -5.99, "lower_mark_eV": -9.4, "upper_mark_eV": -2.2}, "O 2p": {"electrons_per_atom": 4.9, "centre_eV": -4.37, "lower_mark_eV": -8.3, "upper_mark_eV": -1.7}, "N 2p": {"electrons_per_atom": 3.2, "centre_eV": -5.4, "lower_mark_eV": -9.1, "upper_mark_eV": -2.4}, "H 1s": {"electrons_per_atom": 0.5, "centre_eV": -7.1, "lower_mark_eV": -8.8, "upper_mark_eV": -4.3}, "Cl 3p": {"electrons_per_atom": 5.6, "centre_eV": -1.96, "lower_mark_eV": -3.4, "upper_mark_eV": -1.0}}, "shares_within_0.3_eV_of_the_valence_band_top_percent": {"Ni 3d": 41, "O 2p": 22, "N 2p": 19, "C 2p": 5, "Cl 3p": 3, "H 1s": 2, "the rest": 9}, "shares_within_0.3_eV_of_the_conduction_band_bottom_percent": {"N 2p": 47, "C 2p": 40, "O 2p": 6, "Ni 3d": 3, "Cl 3p": 1, "the rest": 3}, "shares_of_the_highest_filled_state_percent": {"Ni 3d": 38, "O 2p": 22, "N 2p": 19, "C 2p": 6, "Cl 3p": 2, "H 1s": 2, "the rest": 10}, "shares_of_the_lowest_empty_state_percent": {"N 2p": 49, "C 2p": 41, "O 2p": 5, "Ni 3d": 1, "the rest": 3}, "other_spins_edge_below_the_valence_band_top_eV": 0.13, "other_spins_edge_above_the_conduction_band_bottom_eV": 0.03, "top_and_bottom_have_opposite_spins": false}, "structure": {"cell": {"a": 10.628, "b": 11.567, "c": 6.827}, "sites": [["Ni", "4a", 0.2187, 0.1897, -0.0009], ["C", "4a", 0.0645, 0.8244, 0.4447], ["C", "4a", 0.1235, 0.3914, 0.7592], ["C", "4a", 0.1406, 0.4979, 0.6701], ["C", "4a", 0.1508, 0.9956, 0.256], ["C", "4a", 0.1682, 0.8895, 0.345], ["O", "4a", 0.0434, 0.1324, 0.9364], ["O", "4a", 0.0954, 0.731, 0.526], ["O", "4a", 0.0956, 0.7184, 1.0032], ["O", "4a", 0.2337, 0.5902, 0.2494], ["N", "4a", 0.2194, 0.3374, 0.8438], ["N", "4a", 0.2463, 0.0485, 0.1662], ["H", "4a", 0.0215, 0.7105, 0.9203], ["H", "4a", 0.033, 0.3489, 0.7605], ["H", "4a", 0.0597, 0.0371, 0.2548], ["H", "4a", 0.0639, 0.5436, 0.6002], ["H", "4a", 0.1612, 0.7512, 0.9197], ["H", "4a", 0.176, 0.6259, 0.1541], ["H", "4a", 0.214, 0.5081, 0.2587], ["Cl", "4a", 0.1679, 0.3132, 0.2809]], "relaxed_in": "r²SCAN+rVV10", "starting_structure": "a measured one from the Crystallography Open Database"}, "ground_state": {"method": "r²SCAN+rVV10", "program": "our DFT code", "energy_above_hull_meV_per_atom": 172, "magnetic_order": "ferrimagnetic", "kind_of_order_is_decided_in_this_method": false}, "notes_on_the_results": {"notes": ["The remaining notes are on the crystal's structure and ground state.", "The magnetic order is undecided, since the lowest states are too close to rank with confidence.", "The gap depends on the order: in r²SCAN+rVV10 and on the same k-points, another state, with opposed spins and no net moment, has a gap that is 0.09 eV wider."]}, "run_times": {"this_property": ["Our DFT code, r²SCAN+rVV10 single point with density of states (80 atoms, 36 k-points, 240-point k-mesh for the density of states, spin-polarised): 23 min on 16 vCPUs (AMD EPYC)."]}}